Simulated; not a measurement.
{"subject": "Diffusion of C in place of Si, with one Si vacancy, along the coincidence interface of tetragonal MoSi2(110) with Si-terminated 3C-SiC(111)", "series": ["Vacancies, alone or with a guest, diffusing along the coincidence interface of tetragonal MoSi2(110) with Si-terminated 3C-SiC(111), in which the moving element changes", "Diffusion of C in place of Si, with one Si vacancy, along interfaces of MoSi2 (C11b), in which the liner or cap changes"], "method": "Plane-wave PAW r²SCAN, at a cutoff of 450 eV, with no spin–orbit coupling, zero-point energy, tunnelling or entropy. The periodic cell has 144 sites and one defect, 9.0 Å from its images. Its size is fixed, as are the atoms at its second interface, 13.5 Å away through the MoSi2 and 10.5 Å on the other side. The perfect crystal's cell has 81 sites, and meshes that are about as dense. The perfect crystal's lowest form was also relaxed in r²SCAN in a cell of 432 sites. That changes its lowest energy by -0.60 eV in r²SCAN, -0.50 eV in PBEsol and -0.49 eV in RPBE, and the segregation energies count from there. The perfect crystal's barriers are still the smaller cell's. A learned potential proposed the defect's forms and the hops between them, some of several atoms at once, from 4.5 Å into the MoSi2, where heights are negative, to 1.0 Å beyond the interface. Any Si site of the SiC in that zone counted as the wire's do. The guest wasn't tried on the other sites of the SiC or inside that, where it may lie lower. An optimiser of ours then relaxed on r²SCAN's forces the forms that might be lowest, and the forms and saddles of the lowest routes, aiming at 0.03 eV/Å, on 6 k-points and with a Gaussian smearing of 0.25 eV. Those runs had no spin. For some lesser hop it found only a path that stays under the route's top, and no saddle. Hops in which atoms pass from site to site in a ring round the cell, or that take an antisite about half its width from the rest of the defect, were left out. Each relaxed hop was traced from end to end, in steps that move no atom by more than about 1 Å, so a short one may have no points but its ends and its top. No frequencies were calculated. Each energy is a single point on 35 k-points, with a search for lower electronic states, extrapolated from a smearing of 0.15 eV. There the program solves a few k-points and interpolates to the rest, and the search's trials take a coarser mesh. The other methods are such single points on r²SCAN's deciding structures, on 35 k-points, scaled to their own volume of MoSi2: PBEsol (390 eV, lengths × 0.9978) and RPBE (390 eV, lengths × 1.0101). Lengths, charges and moments are r²SCAN's. A route is a chain of hops that carries C on without end, at least partly along the named direction, and its migration barrier is its highest point over that defect's lowest form. A guest and its vacancy or extra atom travel together, within about half the cell's width, so routes on which they part are left out. Of the host's atoms only Si was sent from site to site, so forms and routes with antisites weren't sought, though any that turned up count. They could raise or lower the barrier. Each migration barrier counts from the lowest state in its own cell, so where the interface binds the mover it can have a higher one than the crystal and still carry more.", "known_errors": "In random cases without a gap, a second search, twice as hard and on another potential, changed the easiest direction's value by 0.03 eV on average (2% of the mean value), and by over 0.1 eV in 4 of 32, and the other direction's by 0.02 eV on average (1% of the mean value), and by over 0.1 eV in 3 of 32. In tests, mostly of metals' grain boundaries, a new search in a cell of about twice the area changed the easiest direction's value by 0.15 eV on average (8% of the mean value), and by over 0.1 eV in 7 of 12, and the other direction's by 0.13 eV on average (6% of the mean value), and by over 0.1 eV in 3 of 11. One ordered boundary or interface at 0 K isn't a real one, which is more disordered and has many routes. In MoSi2 and WSi2 a defect's energy can converge slowly with the cell's size. So a weak binding's sign may differ at a lower coverage. ", "lab_check": "This sort missed its lab check, of activation energies along wires' interfaces. Differences between liners or caps were off by 0.39 eV, or 128% of their measured size. Real liners and caps are often amorphous, and ours are crystals.", "clean_interface": {"method": "r²SCAN", "surface_cells_of_wire_and_partner": [4, 9], "angle_between_their_shortest_lattice_vectors_deg": 0.1, "wire_strain_percent": 0, "partner_principal_strains_percent": [-2.0, -2.3], "wire_thickness_A": 13.5, "partner_thickness_A": 10.5, "wire_atoms_in_a_full_layer": 12, "wire_atoms_added_at_the_interface": 0, "wires_outer_layers": [{"atoms": 12, "spacing_from_the_partners_first_layer_A": 2.42}], "pairs_across_the_interface": {"Mo-C": {"shortest_A": 3.04}, "Mo-Si": {"shortest_A": 2.52, "within_3.18_A": {"pairs_per_nm2": 9.9, "mean_A": 2.78}}, "Si-C": {"shortest_A": 3.09}, "Si-Si": {"shortest_A": 2.34, "within_2.66_A": {"pairs_per_nm2": 2.8, "mean_A": 2.4}}}, "work_of_separation_J_m2": 3.28, "work_of_parting_one_layer_within_the_wire_J_m2": 4.05, "found_by": "learned potentials' searches over translations and the number of the wire's formula units, with the lowest forms relaxed in r²SCAN. The orientation and termination were chosen, and the interface was kept sharp."}, "in_the_perfect_crystal": [{"defect": "C in place of Si, with one Si vacancy", "searched": {"PET-MAD": {"starts": 42, "forms": 17, "paths": 133}, "r²SCAN": {"forms": 3, "paths": 2, "further_tops_looked_at": 15}}, "forms": [{"form": "A", "C": {"neighbours_A": {"Mo": [2.2, 2.2, 2.21, 2.21]}, "next_atom_beyond_those_A": 3.36, "Voronoi_volume_A3": 15.2, "from_the_nearest_Si_site_A": 1.29, "Bader_charge_e": -1.05}, "emptiest_Si_site_before_it_was_emptied": {"neighbours_A": {"Si": [2.58, 2.63, 2.63, 2.63, 2.63, 3.2, 3.2, 3.2, 3.2], "Mo": [2.6, 2.6, 2.6, 2.6, 2.62]}, "next_atom_beyond_those_A": 4.11, "Voronoi_volume_A3": 13.4}, "nearest_atom_to_that_site_now_A": 1.29, "C_to_that_A": 1.29, "over_the_lowest_form_eV": {"r²SCAN": 0.0}}, {"form": "B", "C": {"neighbours_A": {"Si": [1.86, 1.86]}, "next_atom_beyond_those_A": 2.42, "Voronoi_volume_A3": 14.1, "from_the_nearest_Si_site_A": 1.7, "Bader_charge_e": -2.08}, "emptiest_Si_site_before_it_was_emptied": {"neighbours_A": {"Si": [2.58, 2.63, 2.63, 2.63, 2.63, 3.2, 3.2, 3.2, 3.2], "Mo": [2.6, 2.6, 2.6, 2.6, 2.62]}, "next_atom_beyond_those_A": 4.11, "Voronoi_volume_A3": 13.4}, "nearest_atom_to_that_site_now_A": 1.7, "C_to_that_A": 1.7, "over_the_lowest_form_eV": {"r²SCAN": 0.08}}, {"form": "C", "C": {"neighbours_A": {"Si": [1.91, 1.91]}, "next_atom_beyond_those_A": 2.46, "Voronoi_volume_A3": 14.5, "from_the_nearest_Si_site_A": 1.68, "Bader_charge_e": -2.0}, "emptiest_Si_site_before_it_was_emptied": {"neighbours_A": {"Si": [2.58, 2.63, 2.63, 2.63, 2.63, 3.2, 3.2, 3.2, 3.2], "Mo": [2.6, 2.6, 2.6, 2.6, 2.62]}, "next_atom_beyond_those_A": 4.11, "Voronoi_volume_A3": 13.4}, "nearest_atom_to_that_site_now_A": 1.68, "C_to_that_A": 1.68, "over_the_lowest_form_eV": {"r²SCAN": 0.16}}], "main_hops": [{"hop": 1, "between_forms": ["C", "C"], "atoms_that_move_A": [["C", 2.09]], "C_at_the_top": {"neighbours_A": {"Mo": [2.11, 2.11], "Si": [2.58, 2.58, 2.58, 2.58]}, "next_atom_beyond_those_A": 3.26, "Voronoi_volume_A3": 15.4, "Bader_charge_e": -0.82}, "top_over_its_two_ends_eV": {"r²SCAN": [0.64, 0.64]}, "top_over_the_lowest_form_eV": {"r²SCAN": 0.8}}, {"hop": 2, "between_forms": ["C", "B"], "atoms_that_move_A": [["Si", 2.72]], "Si_at_the_top": {"neighbours_A": {"C": [1.88]}, "next_atom_beyond_those_A": 2.28, "Voronoi_volume_A3": 13.5, "Bader_charge_e": 0.5}, "top_over_its_two_ends_eV": {"r²SCAN": [1.1, 1.18]}, "top_over_the_lowest_form_eV": {"r²SCAN": 1.26}}], "lowest_route_in_any_direction": {"hops_in_a_repeat": 6, "repeat_A": 4.53, "highest_hop": 2, "migration_barrier_eV": {"r²SCAN": 1.26, "PBEsol": 1.55, "RPBE": 1.37}}}], "at_the_interface": [{"defect": "C in place of Si, with one Si vacancy", "searched": {"PET-MAD": {"starts": 272, "forms": 342, "paths": 823}, "r²SCAN": {"forms": 48, "paths": 45, "further_tops_looked_at": 56}}, "forms": [{"form": "A", "C": {"height_A": -0.98, "neighbours_A": {"Si": [1.98], "Mo": [2.12, 2.24, 2.44]}, "next_atom_beyond_those_A": 3.19, "Voronoi_volume_A3": 16.0, "from_the_nearest_Si_site_A": 1.25, "Bader_charge_e": -1.63}, "emptiest_Si_site_before_it_was_emptied": {"height_A": -1.27, "neighbours_A": {"Si": [2.52, 2.56, 2.57, 2.62, 2.87, 2.93, 3.14, 3.18], "Mo": [2.58, 2.61, 2.63, 2.63], "C": [3.15]}, "next_atom_beyond_those_A": 3.47, "Voronoi_volume_A3": 14.1}, "nearest_atom_to_that_site_now_A": 1.38, "C_to_that_A": 1.38, "over_the_lowest_form_eV": {"r²SCAN": 0.0}}, {"form": "B", "C": {"height_A": -0.61, "neighbours_A": {"Si": [1.8, 1.84], "Mo": [2.07]}, "next_atom_beyond_those_A": 2.54, "Voronoi_volume_A3": 13.3, "from_the_nearest_Si_site_A": 1.44, "Bader_charge_e": -2.17}, "emptiest_Si_site_before_it_was_emptied": {"height_A": -1.12, "neighbours_A": {"Si": [2.46, 2.57, 2.65, 2.66, 2.7], "Mo": [2.56, 2.59, 2.61, 2.67]}, "next_atom_beyond_those_A": 3.21, "Voronoi_volume_A3": 14.3}, "nearest_atom_to_that_site_now_A": 2.4, "C_to_that_A": 3.35, "over_the_lowest_form_eV": {"r²SCAN": 0.49}}, {"form": "C", "C": {"height_A": -0.65, "neighbours_A": {"Si": [1.88, 1.88], "Mo": [2.04]}, "next_atom_beyond_those_A": 2.49, "Voronoi_volume_A3": 13.4, "from_the_nearest_Si_site_A": 1.26, "Bader_charge_e": -2.02}, "emptiest_Si_site_before_it_was_emptied": {"height_A": -1.27, "neighbours_A": {"Si": [2.52, 2.56, 2.57, 2.62, 2.87, 2.93, 3.14, 3.18], "Mo": [2.58, 2.61, 2.63, 2.63], "C": [3.15]}, "next_atom_beyond_those_A": 3.47, "Voronoi_volume_A3": 14.1}, "nearest_atom_to_that_site_now_A": 2.17, "C_to_that_A": 3.9, "over_the_lowest_form_eV": {"r²SCAN": 0.62}}, {"form": "D", "C": {"height_A": -1.19, "neighbours_A": {"Si": [1.88], "Mo": [2.04, 2.04, 2.33]}, "next_atom_beyond_those_A": 2.77, "Voronoi_volume_A3": 12.6, "from_the_nearest_Si_site_A": 0.92, "Bader_charge_e": -1.6, "moment_muB": 0.01}, "emptiest_Si_site_before_it_was_emptied": {"height_A": -1.27, "neighbours_A": {"Si": [2.52, 2.56, 2.57, 2.62, 2.87, 2.93, 3.14, 3.18], "Mo": [2.58, 2.61, 2.63, 2.63], "C": [3.15]}, "next_atom_beyond_those_A": 3.47, "Voronoi_volume_A3": 14.1}, "nearest_atom_to_that_site_now_A": 2.33, "C_to_that_A": 4.44, "over_the_lowest_form_eV": {"r²SCAN": 0.69}}, {"form": "E", "C": {"height_A": -0.72, "neighbours_A": {"Si": [1.96, 1.98], "Mo": [2.07, 2.29]}, "next_atom_beyond_those_A": 2.79, "Voronoi_volume_A3": 13.1, "from_the_nearest_Si_site_A": 0.91, "Bader_charge_e": -1.92}, "emptiest_Si_site_before_it_was_emptied": {"height_A": -1.27, "neighbours_A": {"Si": [2.52, 2.56, 2.57, 2.62, 2.87, 2.93, 3.14, 3.18], "Mo": [2.58, 2.61, 2.63, 2.63], "C": [3.15]}, "next_atom_beyond_those_A": 3.47, "Voronoi_volume_A3": 14.1}, "nearest_atom_to_that_site_now_A": 2.27, "C_to_that_A": 3.92, "over_the_lowest_form_eV": {"r²SCAN": 0.75}}], "main_hops": [{"hop": 1, "between_forms": ["one that isn't listed", "one that isn't listed"], "atoms_that_move_A": [["Si", 2.58]], "Si_at_the_top": {"height_A": -1.12, "neighbours_A": {"Mo": [2.38, 2.41, 2.5], "C": [2.51], "Si": [2.65]}, "next_atom_beyond_those_A": 3.03, "Voronoi_volume_A3": 15.9, "Bader_charge_e": 0.03}, "top_over_the_lowest_form_eV": {"r²SCAN": 1.64}}, {"hop": 2, "between_forms": ["one that isn't listed", "one that isn't listed"], "atoms_that_move_A": [["Si", 2.46], ["C", 1.71]], "C_at_the_top": {"height_A": -0.46, "neighbours_A": {"Si": [1.86, 1.88], "Mo": [2.19]}, "next_atom_beyond_those_A": 2.77, "Voronoi_volume_A3": 13.6, "Bader_charge_e": -1.89}, "top_over_the_lowest_form_eV": {"r²SCAN": 1.64}}, {"hop": 3, "between_forms": ["B", "E"], "atoms_that_move_A": [["C", 2.63]], "C_at_the_top": {"height_A": -0.21, "neighbours_A": {"Si": [1.77, 1.81], "Mo": [2.08]}, "next_atom_beyond_those_A": 2.43, "Voronoi_volume_A3": 13.3, "Bader_charge_e": -2.19}, "top_over_its_two_ends_eV": {"r²SCAN": [1.15, 0.89]}, "top_over_the_lowest_form_eV": {"r²SCAN": 1.64}}, {"hop": 4, "between_forms": ["one that isn't listed", "one that isn't listed"], "atoms_that_move_A": [["C", 1.5]], "C_at_the_top": {"height_A": -0.79, "neighbours_A": {"Si": [1.96], "Mo": [2.14]}, "next_atom_beyond_those_A": 2.39, "Voronoi_volume_A3": 14.0, "Bader_charge_e": -1.52, "moment_muB": 0.0}, "top_over_the_lowest_form_eV": {"r²SCAN": 1.64}}, {"hop": 5, "between_forms": ["C", "D"], "atoms_that_move_A": [["C", 1.97]], "C_at_the_top": {"height_A": -0.59, "neighbours_A": {"Si": [1.93, 2.47, 2.5], "Mo": [2.25, 2.52]}, "next_atom_beyond_those_A": 2.78, "Voronoi_volume_A3": 12.9, "Bader_charge_e": -1.4}, "top_over_its_two_ends_eV": {"r²SCAN": [1.39, 1.32]}, "top_over_the_lowest_form_eV": {"r²SCAN": 2.01}}], "lowest_route_along_[-111]": {"hops_in_a_repeat": 21, "repeat_A": {"[-111]": 9.04, "the normal to [-111]": 0.0}, "highest_hop": 4, "migration_barrier_eV": {"r²SCAN": 1.64, "PBEsol": 2.01, "RPBE": 1.58}}, "lowest_route_along_the_normal_to_[-111]": {"hops_in_a_repeat": 28, "repeat_A": {"[-111]": 4.5, "the normal to [-111]": 7.84}, "highest_hop": 5, "migration_barrier_eV": {"r²SCAN": 2.01, "PBEsol": 2.01, "RPBE": 1.81}}}], "result": {"in the perfect crystal": {"migration_barrier_eV": {"r²SCAN": 1.26, "PBEsol": 1.55, "RPBE": 1.37}}, "along [-111]": {"migration_barrier_eV": {"r²SCAN": 1.64, "PBEsol": 2.01, "RPBE": 1.58}}, "along the normal to [-111]": {"migration_barrier_eV": {"r²SCAN": 2.01, "PBEsol": 2.01, "RPBE": 1.81}}, "segregation_energy_eV_negative_if_bound": {"r²SCAN": -1.52, "PBEsol": -1.23, "RPBE": -1.22}, "easiest_top_over_the_lowest_state_in_the_perfect_crystal_eV": {"r²SCAN": 0.12, "PBEsol": 0.79, "RPBE": 0.36}, "easiest_direction_less_the_perfect_crystal_eV": {"r²SCAN": 0.38, "PBEsol": 0.46, "RPBE": 0.21}, "agreement": "The methods agree on the sign. In r²SCAN, PBEsol and RPBE the migration barrier is higher along the interface. They span 0.25 eV, or 54% of the largest.", "with_the_segregation_energy_counted": {"about": "That difference plus the segregation energy is the change in the activation energy of the flux that this defect carries, while it's dilute and in equilibrium with the perfect crystal. A strongly bound one soon fills its sites, and then gains less. Another defect may carry more.", "easiest_direction_less_the_perfect_crystal_eV": {"r²SCAN": -1.14, "PBEsol": -0.76, "RPBE": -1.01}, "agreement": "The methods agree on the sign. In r²SCAN, PBEsol and RPBE that flux has a lower activation energy along the interface. They span 0.38 eV, or 33% of the largest."}, "log10_rates": {"about": "The common logarithm of (kT/h) exp(−E/kT), per second, with that migration barrier as E. The prefactor is assumed, and entropies and correlation are left out, so it may be off by a few powers of ten. It's for a defect that is already there.", "at_100_C": {"easiest direction": {"r²SCAN": -9.3, "PBEsol": -14.3, "RPBE": -8.4, "spread": 5.9}, "perfect crystal": {"r²SCAN": -4.1, "PBEsol": -8.0, "RPBE": -5.6, "spread": 3.9}}, "at_400_C": {"easiest direction": {"r²SCAN": 0.9, "PBEsol": -1.9, "RPBE": 1.3, "spread": 3.2}, "perfect crystal": {"r²SCAN": 3.7, "PBEsol": 1.5, "RPBE": 2.9, "spread": 2.2}}}}, "structures": {"of": "C in place of Si, with one Si vacancy, at the interface, relaxed in r²SCAN", "cell_A": [[9.0347, 0.0, 0.0], [4.4959, 7.8367, 0.0], [-0.4958, 0.0552, 24.0466]], "interface_at_z_A": 12.02, "symbols": "Mo Mo Mo Mo C C C C C C C C C Si Si Si Si Si Si Si Si Si Si Si Si Si Si Si Si Si Mo Mo Mo Mo Mo Mo Mo Mo Mo Mo Mo Mo Mo Mo Mo Mo Mo Mo Mo Mo C C C C C C C C C C C C C C C C C C C C C C C C C C C Si Si Si Si Si Si Si Si Si Si Si Si Si Si Si Si Si Si Si Si Si Si Si Si Si Si Si Si Si Si Si Si Si Si Si Si Si Si Si Si Si Si Si Si Si Si Si Si Si Si Si Si Si Si Si Si Si Si Si Si Si Si Si Si Si C", "lowest_form_A": [[0.6, 0.37, 23.58], [5.13, 0.35, 23.55], [2.84, 4.3, 23.55], [7.38, 4.29, 23.73], [2.94, 1.72, 21.39], [5.98, 6.99, 21.56], [4.38, 4.33, 21.5], [9.02, 1.74, 21.56], [11.99, 6.96, 21.32], [10.52, 4.35, 21.49], [5.92, 1.68, 21.5], [8.99, 6.99, 21.49], [7.46, 4.34, 21.49], [2.88, 1.68, 23.28], [9.58, 2.96, 23.5], [7.33, 1.66, 23.64], [5.14, 2.99, 23.62], [5.07, 5.56, 23.64], [11.91, 6.91, 23.2], [9.64, 5.6, 23.67], [7.32, 6.86, 23.5], [4.45, 2.6, 20.82], [7.48, 7.83, 20.81], [5.95, 5.2, 20.93], [1.46, 2.62, 20.82], [4.48, 7.85, 20.84], [2.94, 5.21, 20.77], [7.46, 2.6, 20.94], [10.46, 7.82, 20.77], [8.96, 5.22, 20.91], [6.74, 6.16, 1.83], [11.26, 6.16, 1.83], [4.49, 2.24, 1.8], [9.01, 2.24, 1.83], [7.89, 4.18, 4.1], [3.37, 4.17, 4.08], [5.64, 0.26, 4.08], [1.12, 0.26, 4.08], [9.04, 2.19, 6.36], [4.52, 2.19, 6.33], [11.29, 6.11, 6.34], [6.77, 6.11, 6.36], [1.15, 0.21, 8.63], [5.68, 0.2, 8.61], [3.4, 4.12, 8.57], [7.94, 4.11, 8.65], [6.7, 5.97, 10.81], [11.27, 6.15, 10.78], [4.61, 2.05, 10.72], [9.22, 2.16, 10.98], [7.44, 4.4, 13.94], [5.95, 1.77, 13.84], [8.92, 7.03, 13.77], [4.43, 4.41, 13.81], [2.91, 1.78, 13.86], [5.9, 7.03, 13.93], [10.43, 4.41, 13.9], [8.93, 1.8, 13.85], [11.91, 7.04, 13.82], [7.44, 6.13, 16.42], [5.93, 3.51, 16.41], [4.44, 0.9, 16.37], [4.42, 6.12, 16.4], [2.93, 3.51, 16.38], [1.43, 0.91, 16.41], [10.43, 6.13, 16.37], [8.95, 3.51, 16.44], [7.46, 0.9, 16.4], [7.44, 7.84, 18.93], [5.93, 5.24, 18.98], [4.44, 2.62, 18.93], [4.45, 7.86, 18.94], [2.92, 5.23, 18.89], [1.43, 2.63, 18.94], [10.45, 7.85, 18.89], [8.96, 5.24, 18.98], [7.45, 2.6, 18.99], [9.0, 7.48, 1.75], [2.22, 0.93, 1.72], [4.5, 7.48, 1.73], [6.74, 0.9, 1.79], [6.75, 3.55, 1.84], [4.45, 4.85, 1.79], [2.25, 3.54, 1.75], [9.0, 4.85, 1.84], [10.16, 5.5, 4.06], [7.87, 6.78, 4.07], [5.64, 5.49, 4.06], [12.39, 6.79, 4.07], [7.91, 1.57, 4.07], [5.62, 2.86, 4.06], [3.39, 1.57, 4.05], [10.14, 2.86, 4.07], [2.27, 3.5, 6.34], [9.02, 4.8, 6.36], [6.78, 3.5, 6.35], [4.5, 4.8, 6.33], [4.52, 7.42, 6.35], [6.77, 0.88, 6.37], [9.04, 7.42, 6.37], [2.26, 0.88, 6.34], [3.43, 1.49, 8.61], [10.18, 2.8, 8.65], [7.93, 1.51, 8.67], [5.68, 2.8, 8.62], [5.65, 5.43, 8.6], [12.41, 6.74, 8.63], [10.18, 5.45, 8.65], [7.92, 6.74, 8.66], [2.36, 0.76, 10.83], [4.53, 7.33, 10.84], [6.81, 3.39, 10.88], [4.56, 4.72, 10.8], [2.36, 3.42, 10.86], [9.09, 4.72, 10.88], [8.91, 5.26, 13.22], [7.43, 2.7, 13.25], [10.4, 7.91, 13.02], [5.98, 5.31, 13.21], [4.43, 2.64, 13.16], [7.37, 7.87, 13.19], [2.88, 5.28, 13.18], [1.42, 2.68, 13.26], [4.41, 7.88, 13.26], [8.93, 7.01, 15.72], [7.44, 4.38, 15.8], [5.95, 1.77, 15.74], [5.92, 7.01, 15.8], [4.43, 4.39, 15.73], [2.93, 1.77, 15.74], [11.94, 7.01, 15.74], [10.44, 4.39, 15.77], [8.95, 1.78, 15.79], [4.45, 0.88, 18.27], [7.44, 6.1, 18.32], [5.95, 3.5, 18.32], [1.44, 0.89, 18.3], [4.43, 6.11, 18.3], [2.94, 3.5, 18.27], [7.47, 0.88, 18.3], [10.45, 6.11, 18.27], [8.95, 3.5, 18.34], [5.76, 0.16, 11.04]], "top_of_the_easiest_route_A": [[0.6, 0.37, 23.58], [5.13, 0.35, 23.55], [2.84, 4.3, 23.55], [7.38, 4.29, 23.73], [2.94, 1.72, 21.39], [5.98, 6.99, 21.56], [4.38, 4.33, 21.5], [9.02, 1.74, 21.56], [11.99, 6.96, 21.32], [10.52, 4.35, 21.49], [5.92, 1.68, 21.5], [8.99, 6.99, 21.49], [7.46, 4.34, 21.49], [2.88, 1.68, 23.28], [9.58, 2.96, 23.5], [7.33, 1.66, 23.64], [5.14, 2.99, 23.62], [5.07, 5.56, 23.64], [11.91, 6.91, 23.2], [9.64, 5.6, 23.67], [7.32, 6.86, 23.5], [4.45, 2.6, 20.82], [7.48, 7.83, 20.81], [5.95, 5.2, 20.93], [1.46, 2.62, 20.82], [4.48, 7.85, 20.84], [2.94, 5.21, 20.77], [7.46, 2.6, 20.94], [10.46, 7.82, 20.77], [8.96, 5.22, 20.91], [6.73, 6.19, 1.82], [11.25, 6.19, 1.82], [4.47, 2.26, 1.79], [9.0, 2.27, 1.82], [7.86, 4.22, 4.09], [3.34, 4.22, 4.06], [5.61, 0.31, 4.06], [1.1, 0.31, 4.06], [9.0, 2.27, 6.32], [4.49, 2.26, 6.3], [11.25, 6.18, 6.32], [6.72, 6.18, 6.33], [1.07, 0.3, 8.6], [5.62, 0.31, 8.53], [3.33, 4.18, 8.53], [7.89, 4.23, 8.64], [6.69, 6.28, 10.8], [11.32, 6.22, 10.77], [4.52, 2.18, 10.67], [9.03, 2.21, 10.9], [7.47, 4.35, 13.96], [5.99, 1.74, 13.84], [8.96, 6.97, 13.83], [4.46, 4.36, 13.8], [2.94, 1.71, 13.83], [5.92, 6.96, 13.93], [10.48, 4.34, 13.93], [8.98, 1.72, 13.93], [11.99, 6.97, 13.85], [7.46, 6.09, 16.43], [5.96, 3.48, 16.42], [4.46, 0.87, 16.38], [4.44, 6.08, 16.41], [2.96, 3.47, 16.38], [1.46, 0.87, 16.42], [10.47, 6.09, 16.39], [8.97, 3.48, 16.46], [7.47, 0.86, 16.42], [7.46, 7.82, 18.93], [5.94, 5.22, 18.99], [4.46, 2.6, 18.93], [4.46, 7.84, 18.94], [2.94, 5.21, 18.89], [1.44, 2.61, 18.94], [10.46, 7.83, 18.9], [8.97, 5.22, 18.98], [7.46, 2.59, 19.0], [8.99, 7.51, 1.74], [2.21, 0.95, 1.72], [4.48, 7.5, 1.72], [6.73, 0.93, 1.78], [6.74, 3.58, 1.84], [4.44, 4.88, 1.78], [2.24, 3.57, 1.75], [8.99, 4.88, 1.83], [10.14, 5.54, 4.04], [7.84, 6.83, 4.05], [5.61, 5.54, 4.05], [12.37, 6.83, 4.05], [7.88, 1.62, 4.05], [5.59, 2.91, 4.05], [3.36, 1.62, 4.04], [10.12, 2.91, 4.05], [2.23, 3.57, 6.34], [8.99, 4.87, 6.34], [6.74, 3.58, 6.34], [4.46, 4.87, 6.33], [4.48, 7.49, 6.33], [6.74, 0.96, 6.31], [8.99, 7.49, 6.31], [2.21, 0.95, 6.32], [3.35, 1.6, 8.54], [10.12, 2.91, 8.66], [7.9, 1.64, 8.57], [5.6, 2.95, 8.6], [5.58, 5.53, 8.66], [12.38, 6.79, 8.59], [10.15, 5.53, 8.64], [7.85, 6.82, 8.58], [9.02, 7.49, 10.75], [6.74, 8.79, 10.77], [6.82, 0.92, 10.72], [6.67, 3.6, 10.88], [2.39, 3.62, 10.89], [9.01, 5.01, 10.94], [8.97, 5.19, 13.29], [7.51, 2.64, 13.27], [10.48, 7.83, 13.18], [6.02, 5.24, 13.2], [4.45, 2.6, 13.15], [7.4, 7.78, 13.2], [2.91, 5.21, 13.18], [1.41, 2.62, 13.26], [4.46, 7.84, 13.19], [8.96, 6.96, 15.75], [7.46, 4.35, 15.82], [5.98, 1.74, 15.76], [5.94, 6.96, 15.8], [4.46, 4.35, 15.73], [2.95, 1.73, 15.73], [11.98, 6.96, 15.76], [10.47, 4.34, 15.8], [8.98, 1.74, 15.82], [4.46, 0.86, 18.27], [7.46, 6.08, 18.33], [5.96, 3.48, 18.33], [1.46, 0.87, 18.3], [4.45, 6.09, 18.3], [2.96, 3.47, 18.28], [7.48, 0.86, 18.31], [10.46, 6.09, 18.28], [8.96, 3.48, 18.35], [0.06, 0.1, 11.23]]}, "run_times": ["search for forms and paths on the learned potential PET-MAD (143 atoms): 6,371 s on 16 vCPUs (AMD EPYC).", "r²SCAN relaxations of forms, paths and saddles in the DFT code, 25 runs (143 atoms): 13 to 249 s each on one H100.", "force constants on the learned potential PET-MAD, from which DFT's optimiser starts, 20 runs (143 atoms): 35 to 321 s each on 8 vCPUs (AMD EPYC, Intel Xeon).", "search for forms and paths on the learned potential PET-MAD, 20 runs (80 to 143 atoms): 2 to 981 s each on 8 vCPUs (AMD EPYC, Intel Xeon).", "r²SCAN single point, with a search for lower electronic states, in the DFT code, 12 runs (143 to 432 atoms): 34 to 104 s each on one H100.", "PBEsol stresses of the perfect crystal, for its lattice, in the DFT code (3 atoms): 20 s on 16 vCPUs (AMD EPYC).", "PBEsol single point, with a search for lower electronic states, in the DFT code, 6 runs (143 to 432 atoms): 18 to 59 s each on one H100.", "RPBE stresses of the perfect crystal, for its lattice, in the DFT code (3 atoms): 19 s on 16 vCPUs (AMD EPYC).", "RPBE single point, with a search for lower electronic states, in the DFT code, 6 runs (143 to 432 atoms): 19 to 37 s each on one H100.", "r²SCAN single point, with a search for lower electronic states, in the DFT code (144 atoms): 37 s on one H200.", "PBEsol single point, with a search for lower electronic states, in the DFT code (144 atoms): 16 s on one H200.", "RPBE single point, with a search for lower electronic states, in the DFT code (144 atoms): 18 s on one H200.", "r²SCAN relaxations of forms, paths and saddles in the DFT code, 8 runs (80 atoms): 58 to 730 s each on 8 vCPUs (AMD EPYC, AMD EPYC 9755, Intel Xeon).", "r²SCAN single point, with a search for lower electronic states, in the DFT code, 7 runs (80 to 81 atoms): 231 to 469 s each on 8 vCPUs (AMD EPYC, AMD EPYC 9755, Intel Xeon).", "PBEsol single point, with a search for lower electronic states, in the DFT code, 4 runs (80 to 81 atoms): 141 to 268 s each on 8 vCPUs (AMD EPYC, AMD EPYC 9755).", "RPBE single point, with a search for lower electronic states, in the DFT code, 4 runs (80 to 81 atoms): 144 to 212 s each on 8 vCPUs (AMD EPYC, AMD EPYC 9755).", "r²SCAN relaxation (80 atoms): 81 s on 8 vCPUs (AMD EPYC 9755).", "rev-vdW-DF2 stresses of the perfect crystal, for its lattice, in the DFT code (3 atoms): 36 s on 16 vCPUs (Intel Xeon).", "rev-vdW-DF2 single point, with a search for lower electronic states, in the DFT code, 2 runs (80 to 81 atoms): 119 to 184 s each on 8 vCPUs (AMD EPYC, AMD EPYC 9755).", "r²SCAN relaxation (431 atoms): 20 s on one H100.", "rev-vdW-DF2 single point, with a search for lower electronic states, in the DFT code, 2 runs (431 to 432 atoms): 34 s each on one H100."]}